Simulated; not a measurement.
{"formula": "RbC4N5", "space_group": "P2_1/c", "property": "point defect", "of": {"defect": "Rb vacancy"}, "method": {"name": "r²SCAN supercell at one k-point, searched from several starting structures in PBEsol, corrected for its size, and set against HSE06's band edges", "program": "VASP 6.6.1, with our DFT code for the band edges and the permittivity, and pydefect 0.10.1 for the correction"}, "notes": ["Charges from +3 to −1 were calculated, in a supercell of 80 atoms whose images lie 10.4 Å apart. There, at one mean-value k-point, away from Γ, VASP relaxed eight defect structures with PBEsol, and then, with r²SCAN, the best at each charge that the defect held. A relaxation stops, often at its first step in the second functional, once it is predicted to gain under 4 meV more in the first or 8 meV in the second, and that gain is counted. One that runs out of steps may have up to 50 meV left. The size correction (after Kumagai and Oba) uses a static permittivity of 3.8 to 4.1 by axis.", "The remaining notes are on the crystal's structure and ground state.", "The gap in r²SCAN is typically 20 to 30% too narrow, by our tests."], "caution": "Some of these results are doubtful; see the notes after them.", "structure": {"cell": {"a": 9.424, "b": 10.64, "c": 7.069, "beta": 102.88}, "sites": [["Rb", "4e", 0.1806, 0.1486, 0.4316], ["C", "4e", 0.1922, 0.5445, 0.4852], ["C", "4e", 0.1938, 0.6764, 0.4755], ["C", "4e", 0.3075, 0.7396, 0.0478], ["C", "4e", 0.4516, 0.7367, 0.6467], ["N", "4e", 0.0765, 0.7458, 0.3923], ["N", "4e", 0.1169, 0.6346, 0.9139], ["N", "4e", 0.192, 0.064, 0.9955], ["N", "4e", 0.2548, 0.6224, 0.0066], ["N", "4e", 0.4297, 0.2182, 0.7711]], "relaxed_in": "r²SCAN", "starting_structure": "a measured one from the Crystallography Open Database"}, "values": {"stable_charges": null, "transition_levels": null, "formation_energy_with_fermi_level_at_valence_band_top_eV": null, "formation_energy_with_fermi_level_in_mid_gap_eV": null}, "ground_state": {"method": "r²SCAN", "program": "our DFT code", "energy_above_hull_meV_per_atom": 294, "magnetic_order": "none"}, "notes_on_the_results": {"notes": ["The band edges are HSE06's, by our DFT code, 5.0 eV apart. Aligned by the mean electrostatic potential, HSE06's valence-band top lies 0.39 eV below r²SCAN's, and its conduction-band bottom 0.43 eV above r²SCAN's, whose gap is 4.17 eV with the supercell's settings. Unless it is said below, a deep level stays put while those edges move, so its depth changes by that edge's shift.", "The defect's levels aren't settled, since at a charge of 0 a run didn't finish or didn't settle, and at a charge of +3 the whole cell rearranged. Started from the same rearrangement, the perfect supercell gains nothing that matters in PBEsol, so the rearrangement is the defect's own, and reaches too far for this cell.", "The study goes on without counting those runs of the defect, so none of the numbers below is settled. That leaves no calculated state at a charge of +3, though one there may be stable. It may lie far lower, so any formation energy below may be far too high, and any charge beyond those that were calculated is a guess. As the Fermi level rises through the gap, the defect's charge goes from 0 to −1. (0/−1) lies 1.89 eV above the valence-band top and 3.10 eV below the conduction-band bottom: its hole traps itself on a single N (one with 2 N and 1 Rb neighbours). That comes from the closed shell's own orbital, counted from the band edge, which avoids the self-interaction that spreads such a carrier. This level moves with that edge, so HSE06's shift is no part of its depth.", "At a charge of −1, its 9 nearest N (at first 2.99 to 3.24 Å away) move by up to 0.4 Å outwards and 0.1 Å inwards. At a charge of 0 the defect has the trapped hole. 50% of its orbital is on one N, with 30% in all on two more N and 9% on one C nearby. The first N's 2 bonds to N, of 1.33 Å, shorten by between 0.05 and 0.08 Å, and its bond to Rb, of 3.11 Å, lengthens by 0.57 Å. The N moves 0.26 Å relative to those neighbours.", "Formation energy, not settled: 2.93 eV with the Fermi level in mid-gap (3.53 eV at the valence-band top and 0.43 eV at the conduction-band bottom), with a chemical potential, counted from the element at 0 K, of −1.50 eV for Rb, in equilibrium with elemental C and solid RbC₂N₃ from the Materials Project. By these energies the crystal can't form from N₂ at 1000 K and 1 bar (−1.03 eV for N), so, of the growths that its competing phases allow, the one that needs the least of that gas is taken, whether or not it is the best. These energies put the crystal 290 meV per atom above its competing phases of other formulas, so it is taken as level with them, which narrows the chemical potentials' range or fixes them.", "At a charge of 0 the defect can capture an electron from the conduction-band bottom, which frees 3.10 eV. Its luminescence isn't settled, since its levels aren't, so these numbers are only for information. The atoms then move, by 5.3 amu^½ Å in mass-weighted distance, and give 0.84 eV to phonons, so the emission peaks at 2.25 eV. Of that relaxation, 0.23 eV is the correction for the cell's size, mostly for the ions' polarisation beyond it. The motion and its forces are only those within the cell. By the forces that set off that motion, the phonons' mean energy is 134 meV, and so the Huang–Rhys factor is 6.3. That makes the band 0.79 eV wide at half its height in the cold, and 0.80 eV at 300 K. The two states' parabolas cross 1.5 eV up, which is the classical barrier to capture without light. Any error in HSE06's gap passes into these energies.", "At a charge of +3 and 0 at least one starting structure didn't settle, or rearranged the whole cell, and is left out.", "These further numbers aren't settled. A state at a charge of +3 isn't counted, since the whole cell rearranged. If it is counted, then by r²SCAN's own states, at +3, 0 and −1, without the trapped one, (+3/0) lies 0.01 eV above the valence-band top. A carrier in a wide orbital is counted from its band edge there, and moves with it from r²SCAN to HSE06. The energy of so spread a hole depends on the cell. At its one k-point, the perfect crystal's highest filled level lies 0.01 eV below the valence-band top."], "on_the_method": {"known_error": "This sort of defect wasn't checked systematically, but donors' levels deeper than 0.1 eV were 0.4 eV from measured ones on average, and anion vacancies' 0.6 eV; formation energies were 0.5 eV off for Schottky and Frenkel pairs, nearly all in halides, and a like calculation of neutral oxygen vacancies was 0.8 eV off."}}, "run_times": {"this_property": ["Our DFT code, r²SCAN single point (40 atoms, 20 k-points): 16 s on 4 vCPUs (Intel Xeon 6975P-C).", "Our DFT code, HSE06 single point with band energies (40 atoms, 12 k-points, bands at 1 k-point): 2.2 min on 32 vCPUs (AMD EPYC).", "Our DFT code, r²SCAN single point with band energies (40 atoms, 36 k-points, bands at 4 k-points): 7 s on 16 vCPUs (AMD EPYC).", "Our DFT code, r²SCAN DFPT Γ-point phonons, permittivity and Born charges with their ground state (40 atoms, 20 k-points, further k-points of its own for the field's response): 2.6 min on 16 vCPUs (AMD EPYC).", "pydefect, finite-size charge corrections, 31 runs: 2 to 5 s each on 4 vCPUs, summing to 83 s.", "Its runs, timed or not, include those on the perfect crystal, and any on an element, but not those behind its hull of competing phases."]}}